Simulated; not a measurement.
{"formula": "FrYbCl3", "space_group": "Pm-3m", "property": "orbital make-up of the electronic states", "method": {"name": "r²SCAN+rVV10, with Löwdin's projections of the states", "program": "our DFT code", "known_error": "In our tests on 61 crystals, our DFT code and VASP agreed within 0.05 eV on a centre and 1 point on a share nine times in ten, but another choice of orbitals often changes a share by 10 to 60% of itself, and typically moves a centre by 0.1 eV, or by 0.3 for an early metal's d and 0.7 for a metal's p."}, "notes": ["Our DFT code projects the states on free atoms' orbitals, made orthogonal by Löwdin's method, and our own script averages over energy, so counts and shares are approximate.", "A shell's centre is the mean energy of the middle 80% of its filled states, over all its element's atoms, and its marks are the means around their 10% and 90% points. Its count includes its share of the bonds, so a formally empty shell has one too.", "Energies are from the valence-band top, and states are counted down to −12 eV, or −17 for Yb 5d and Cl 3p. A shell may have gaps between its marks, so its centre is a mean and needn't be a level. Weight in a distant band can pull a mark far out, and the centre too.", "The shares of the highest filled and the lowest empty state are means over any states that are degenerate with them. Those within 0.3 eV can differ, since a flatter band nearby can outweigh that state.", "The d shell of Yb is wide enough to take in part of the neighbours' states, so its weight in the filled states can be too high.", "These states are calculated without spin–orbit coupling, which would split Yb 4f, and could mix or swap the make-up of the band edges.", "The remaining notes are on the crystal's structure and ground state.", "Nearly all the compounds of Fr from which the hull is built are copies of like elements' compounds, so a missing competing phase is likelier than usual.", "r²SCAN binds trivalent Yb too weakly, by about 0.6 eV for each Yb atom beyond its usual error, and divalent YbCl₂ by 0.4, in our tests against measurement.", "r²SCAN puts ytterbium's filled 4f states too high, so the real gap may be much wider than r²SCAN's.", "The ground state's two gaps alone don't show whether spin–orbit coupling has inverted the bands.", "With spin–orbit coupling a gap in r²SCAN+rVV10 is usually too narrow, unless the bands are inverted, so it needn't be nearer the real one than the gap without."], "caution": "Some of these results are doubtful; see the notes after them.", "values": {"filled_shells": {"Yb 5d": {"electrons_per_atom": 1.0, "centre_eV": -6.39, "lower_mark_eV": -8.4, "upper_mark_eV": -5.7}, "Yb 4f": {"electrons_per_atom": 13.9, "centre_eV": -0.1, "lower_mark_eV": -0.1, "upper_mark_eV": 0.0}, "Cl 3p": {"electrons_per_atom": 5.5, "centre_eV": -6.0, "lower_mark_eV": -6.9, "upper_mark_eV": -5.3}}, "shares_within_0.3_eV_of_the_valence_band_top_percent": {"Yb 4f": 99}, "shares_within_0.3_eV_of_the_conduction_band_bottom_percent": {"Cl 3p": 2, "the rest": 98}, "shares_of_the_highest_filled_state_percent": {"Yb 4f": 98, "Cl 3p": 2}, "shares_of_the_lowest_empty_state_percent": {"the rest": 100}}, "structure": {"cell": {"a": 5.383}, "sites": [["Fr", "1a", 0, 0, 0], ["Yb", "1b", 0.5, 0.5, 0.5], ["Cl", "3c", 0, 0.5, 0.5]], "relaxed_in": "r²SCAN+rVV10", "starting_structure": "a guess, made by putting other elements into another crystal's structure, with its cell estimated from like compounds, by learned potentials and a fit to DFT's volumes"}, "ground_state": {"method": "r²SCAN+rVV10", "program": "our DFT code", "energy_above_hull_meV_per_atom": 0, "magnetic_order": "none"}, "notes_on_the_results": {"notes": ["The rest of the states lies in shells that aren't named, such as most elements' outer s, or in no orbital, as between the atoms. At the conduction-band bottom it is so large that the named shells are a poor description. Most metals' empty p shells aren't projected on, so their neighbours' counts and shares take in part of that weight.", "The remaining notes are on the crystal's structure and ground state.", "The crystal's relaxation began in space group I4/mcm with 10 atoms in the primitive cell, and ended within 0.03 Å of the higher symmetry of space group Pm-3m."]}, "run_times": {"this_property": ["Our DFT code, r²SCAN+rVV10 single point with density of states (5 atoms, 6×6×6 k-mesh, 11×11×11 k-mesh for the density of states): 29 s on 4 vCPUs (Intel Xeon)."]}}